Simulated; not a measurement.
{"formula": "PaSbSe4", "space_group": "C2/m", "property": "effective masses", "method": {"name": "r²SCAN+rVV10 without spin–orbit coupling or phonons, as the bare bands' conductivity masses, averaged over each edge's carriers at 300 K", "program": "The DFT code and BoltzTraP2 26.3.1"}, "notes": ["The layers lie in the bc plane.", "A carrier's mass is the harmonic mean over directions.", "The distance to the next band is the least at one k-point, among the states within 0.1 eV of the edge.", "In reality an actinide's 5f bands are much changed by spin–orbit coupling and by correlation, which are left out, so the figures for any edge that is made of them are only a rough guide.", "Coordinates of k are in the reciprocal axes of the conventional cell.", "The remaining notes are on the crystal's structure and ground state.", "Few compounds of Pa have been made, so a missing competing phase is likelier than usual.", "Without spin–orbit coupling, a narrow gap in r²SCAN+rVV10 of a compound of Sb, Te, Hg or Tl can be too wide as well as too narrow.", "With spin–orbit coupling a gap in r²SCAN+rVV10 is usually too narrow, so it needn't be nearer the real one than the gap without."], "caution": "Some of these results are doubtful; see the notes after them.", "structure": {"cell": {"a": 14.096, "b": 4.125, "c": 7.1, "beta": 120.16}, "sites": [["Pa", "2a", 0, 0, 0], ["Sb", "2d", 0, 0.5, 0.5], ["Se", "4i", 0.1255, 0, 0.805], ["Se", "4i", 0.3747, 0, 0.7155]], "relaxed_in": "r²SCAN+rVV10", "starting_structure": "a calculated one from the Alexandria database"}, "values": {"electron_mass_mₑ": 3.5, "electron_masses_by_direction_mₑ": {"along b": 2.4, "along c": 2.4, "normal to the bc plane": 48}, "electron_mass_within_layers_mₑ": 2.4, "electron_density_of_states_mass_mₑ": 8.1, "effective_density_of_conduction_states_at_300_K_per_cm3": 5.8e+20, "conduction_bottom_at": "near k = (0.06, 0.44, −0.5)", "distance_to_the_next_conduction_band_eV": 0.07, "hole_mass_mₑ": 0.56, "hole_masses_by_direction_mₑ": {"at 14° from c": 0.31, "along b": 0.65, "at 14° from the normal to the bc plane": 1.6}, "hole_mass_within_layers_mₑ": 0.43, "hole_density_of_states_mass_mₑ": 0.68, "effective_density_of_valence_states_at_300_K_per_cm3": 1.4e+19, "valence_top_at": "zone-boundary point k = (0, 0, 0.5)", "distance_to_the_next_valence_band_eV": 0.88}, "ground_state": {"method": "r²SCAN+rVV10", "program": "dft", "energy_above_hull_meV_per_atom": 19, "magnetic_order": "none"}, "notes_on_the_results": {"on_the_method": {"known_error": "We have no test on bands as narrow as its electrons', whose masses depend strongly on the functional, and whose real carriers often hop as small polarons."}}, "run_times": {"this_property": ["r²SCAN+rVV10 single point with band energies, 2 runs (6 atoms, 135 k-points): 11 s (bands at 1 k-point) and 21 s (bands at 85 k-points) on 4 vCPUs (Intel Xeon).", "r²SCAN+rVV10 single point with band energies, 4 runs (6 atoms, 135 k-points): from 7 s (bands at 265 k-points) to 9 s (bands at 320 k-points) on 16 vCPUs (AMD EPYC), summing to 33 s.", "BoltzTraP2, band interpolation and Boltzmann transport (6 atoms, 5 bands, 605 irreducible k-points): 8 s on 4 vCPUs (AMD EPYC).", "Together these used 11 vCPU-minutes."]}}